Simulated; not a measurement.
{"formula": "Sr3Ca4Sn3N2", "space_group": "Cmmm", "property": "Mössbauer parameters", "of": {"nucleus": "119Sn"}, "method": {"name": "r²SCAN", "program": "dft", "known_error": "In our tests its isomer shifts missed 27 measured ones by 0.12 mm/s on average, and its splittings were typically a quarter off, and too large for tin(II)."}, "notes": ["The parameters are for atoms at rest. Velocities are for the γ ray of 23.87 keV. The splitting has the sign of eQVzz, for the excited level's tabulated quadrupole moment Q of −132 mb (Stone, IAEA, INDC(NDS)-0833, 2021). A site's number counts its element's sites in the structure's order.", "The isomer shift is against CaSnO₃ or SnO₂, from the density at the nucleus by a straight line that is fitted to the measured shifts of 27 sites. How well it ranks similar crystals hasn't been tested.", "Spin–orbit coupling is left out, which can move the gradients at and beside Sn. In our tests it moved some heavy elements' by next to nothing, and Bi's in Bi₂Se₃ by over half.", "Where the asymmetry is near 1, the signs and Vzz's axis say little."], "values": {"sites": {"Sn1": {"isomer_shift_mm_per_s": 1.73, "quadrupole_splitting_mm_per_s": -0.36, "Vzz_1e21_V_per_m2": 3.88, "asymmetry": 0.92, "Vzz_axis": "along b"}, "Sn2": {"isomer_shift_mm_per_s": 2.09, "quadrupole_splitting_mm_per_s": 2.2, "Vzz_1e21_V_per_m2": -24.2, "asymmetry": 0.78, "Vzz_axis": "along c"}}, "mean_isomer_shift_mm_per_s": 1.97}, "structure": {"cell": {"a": 5.15, "b": 24.803, "c": 4.95}, "sites": [["Sr", "2a", 0, 0, 0], ["Sr", "4i", 0, 0.3984, 0], ["Ca", "4i", 0, 0.2, 0], ["Ca", "4j", 0, 0.0989, 0.5], ["Sn", "2c", 0.5, 0, 0.5], ["Sn", "4j", 0, 0.2882, 0.5], ["N", "4i", 0, 0.1087, 0]], "relaxed_in": "r²SCAN", "starting_structure": "a calculated one from the Open Quantum Materials Database"}, "ground_state": {"method": "r²SCAN", "program": "dft", "energy_above_hull_meV_per_atom": 27, "magnetic_order": "none"}, "notes_on_the_results": {"notes": ["By Löwdin's projections, Sn1's valence shell holds 1.30 s and 3.37 p electrons, of which the p orbital along the axis of Vzz holds 1.12 electrons, and the two across it 1.13 each on average; Sn2's valence shell holds 1.47 s and 3.06 p electrons, of which the p orbital along the axis of Vzz holds 1.26 electrons, and the two across it 0.90 each on average. These counts move charge from anions to cations, so they compare only between sites with like neighbours, and to about 0.03 electron. In our tests such counts followed large changes of a gradient, but not always those of about 10%. In a few test crystals an s electron was worth about +3.6 mm/s of shift, and a p electron −0.4."]}, "run_times": {"this_property": ["r²SCAN single point with electric field gradients, 2 runs (12 atoms): 14 s (288 k-points) and 17 s (640 k-points) on 16 vCPUs (Intel Xeon).", "r²SCAN single point (12 atoms, 288 k-points): 17 s on 16 vCPUs (Intel Xeon).", "Together these used 13 vCPU-minutes."]}}